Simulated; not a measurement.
{"formula": "BiHgN", "space_group": "P-1", "property": "Seebeck coefficient against doping and temperature", "of": {"carriers": "holes"}, "method": {"name": "Boltzmann equation at a constant relaxation time, on r²SCAN's bands with spin–orbit coupling and without rVV10", "program": "The DFT code and BoltzTraP2 26.3.1", "known_error": "In our tests on six undoped semimetals at 300 K, it had the wrong sign in four, and missed the measured coefficients by 9 to 177 μV/K. In later tests with the DFT code on ScAs and WSi₂, whose bands overlap by over 1 eV, it had the right signs, and missed their small coefficients by up to 7 μV/K. Our only test on a doped crystal whose bands overlap by over 0.1 eV in r²SCAN was Cu₃SbSe₄, which is really a semiconductor, and there it missed measured coefficients by up to 340 μV/K."}, "notes": ["Each mass is that of one parabolic band with as many holes and the same conductivity or Seebeck coefficient. Those are of the holes alone, and count the undoped crystal's own among them. The Seebeck mass is null where no such band was found.", "While one sign of carrier conducts, the coefficient depends on how the relaxation time changes with energy, and not on its length. The second set of values has scattering in proportion to the density of states, which in doped crystals missed measurements by more, nearly always falling short, and sometimes had the wrong sign. Among undoped semimetals it had the measured sign in CoSi, NbP, NbAs, TaAs and ScAs, but on r²SCAN's bands not in Fe₂VAl.", "Doping only moves the Fermi level in the static crystal's bands, which is crude at 10²¹ per cm³. Phonon drag and polarons are left out, and whether the crystal can be so doped or so heated isn't calculated."], "caution": "Some of these results are doubtful; see the notes after them.", "values": {"seebeck_coefficient_microvolt_per_K": null}, "structure": {"cell": {"a": 3.345, "b": 9.539, "c": 11.54, "alpha": 80.81, "beta": 92.31, "gamma": 84.49}, "sites": [["Bi", "2i", -0.2078, 0.3354, 0.2781], ["Bi", "2i", 0.3312, 0.3454, 0.7722], ["Hg", "2i", 0.1153, 0.3407, 0.5223], ["Hg", "2i", 0.247, 0.3544, 0.035], ["N", "2i", 0.0224, 0.9971, 0.0477], ["N", "2i", 0.4781, 0.0031, 0.4523]], "relaxed_in": "r²SCAN+rVV10", "starting_structure": "a calculated one from the Alexandria database"}, "ground_state": {"method": "r²SCAN+rVV10", "program": "dft", "energy_above_hull_meV_per_atom": 128, "magnetic_order": "none"}, "notes_on_the_results": {"notes": ["The interpolation misses further points by about 22 meV, which is more than our check allows. So the figures are only a guide, and aren't counted as this crystal's values.", "The undoped crystal's own electrons and holes change the coefficient by 10 μV/K or more up to 10²¹ per cm³ at 300 K, up to 10²¹ at 600 K and up to 10²¹ at 900 K, and the second set's often at heavier doping and lower temperature too. Those values, of which some even have their sign reversed, hang on the overlap, and on giving electrons and holes the same relaxation time. r²SCAN can close a real gap.", "The bands have an overlap of 1.91 eV, against an overlap of 2.28 eV without spin–orbit coupling. A narrow gap or an overlap can change much with the method, and these results with it.", "Within 0.3 eV of their top, the valence bands have maxima at a point near k = (−0.07, 0.3, 0.25) (2 valleys) and at a point near k = (0.08, 0.37, 0.28) (2 valleys, 0.02 eV lower). Here k is in the reciprocal axes of the conventional cell. Valleys with a barrier of under 15 meV between them count as one.", "BoltzTraP2 interpolated the bands from 597 k-points that symmetry leaves distinct, and misses further points in and around the overlap by about 22 meV.", "If the real crystal has a gap, even HSE06 may leave it too narrow or closed, since the structure was relaxed without one, which can move the bonds that set it.", "The undoped values hang on the overlap, and the coefficient above all on the assumption that electrons and holes have the same relaxation time. At 300, 600 and 900 K the two sets disagree even in its sign, so the bands alone don't settle it.", "The values without an axis are for grains of all orientations side by side. In so low a symmetry the axes are the conductivity's principal ones, which are found anew at each doping and temperature. It can conduct under 5% as well along the third as it does at best, so the coefficient there is of little use, and a few carriers of the other sign can set it.", "The highest power factor is sought among the dopings of 10¹⁷ to 10²¹ per cm³ that give the coefficient the carriers' own sign, and leave the Fermi level within 0.5 eV of the overlap. At 300, 600 and 900 K it is still rising at one of those limits. At 300, 600 and 900 K its coefficient is under 100 μV/K in size, so the carriers' own conduction of heat would leave a poor thermoelectric.", "The remaining notes are on the crystal's structure and ground state.", "The crystal's relaxation moved far from the starting structure.", "Spin–orbit coupling takes the ground state's density of states at the Fermi level from 0.17 to 0.26 per eV per atom."]}, "run_times": {"this_property": ["r²SCAN single point (12 atoms, 24 k-points): 13 s on 4 vCPUs (AMD EPYC).", "r²SCAN single point (12 atoms, 288 k-points): 26 s on 16 vCPUs (AMD EPYC).", "r²SCAN single point with band energies (12 atoms, 144 k-points, bands at 379 k-points): 49 s on 16 vCPUs (AMD EPYC).", "r²SCAN+SOC single point with band energies, 5 runs (12 atoms, 144 k-points): from 66 s (bands at 62 k-points) to 99 s (bands at 150 k-points) on 16 vCPUs (AMD EPYC), summing to 7.3 min.", "BoltzTraP2, band interpolation and Boltzmann transport (12 atoms, 14 bands, 597 irreducible k-points): 8 s on 4 vCPUs (AMD EPYC).", "BoltzTraP2, band interpolation and search for valleys (12 atoms, 14 bands, 597 irreducible k-points): 4 s on 4 vCPUs (AMD EPYC).", "Together these used 2.3 vCPU-hours."]}}